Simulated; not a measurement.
{"what": "The least recoil energy that knocks N off a surface, as in sputtering and in the ion step of plasma atomic layer etching", "surface": "bare cubic TaN(100)", "kick": "It's given to the N atom, 25° from the outward normal, towards one azimuth that was drawn at random from those with no atom straight ahead.", "series": "Other records change the material, its ending, the modifier, its coverage, the kicked atoms or the angle.", "method": "Born–Oppenheimer molecular dynamics in plane-wave PAW DFT, with r²SCAN in VASP, a cutoff of 400 eV and no dipole correction. It has a shifted 2×2 mesh, Gaussian smearing of 0.2 eV, whose free energy it follows, and the PAW files N and Ta_pv.", "search": "The kicked atoms are given one common velocity, and the rest start still, at 0 K. Velocity Verlet moves them on VASP's forces, with no thermostat and a time step that keeps each move under about 0.1 Å. As bonds stretch, the electrons are solved again from spin-polarised starts, and a lower state is taken. A trial near the threshold then goes back to about where that state became the lower. The energy that it still gains is added to the outward motion of the kicked atoms and their ligands. A trial ends once the leading atom has turned back, or has come clear, with whatever it carries, by 2.5 Å more than the covalent radii's sum and at least 4 Å, or by 0.8 Å less once it's over the whole slab and pulled by under 0.2 eV/Å. One that does neither in 1.6 ps or 700 steps, or that nears the slab's next image, counts as not leaving. One that is clear counts as leaving if it has energy to spare. That is its kinetic energy along the normal, less the binding that remains and the numerical drift of the total energy, of which a hot molecule, or one with atoms that weren't kicked, is charged only its rise's share. The binding comes from the slab and the fragment calculated apart, each neutral and as it stands. Kicks are tried until one that takes it off and one that doesn't lie within 6%. That assumes that a stronger kick never does less, which can fail where the atom runs into others or can take them with it. Where that seemed likely, a weaker kick was tried too.", "limits": "This is one site and one direction, and counts only the first flight. What leaves is taken to be neutral, and the electrons stay in their lowest state that was found. Their total spin is free to change, which a real flight may be too quick for, and would then cost more. There are no vibrations, which would spread the threshold, and no spin–orbit coupling, which would lower it for a heavy open-shell atom. It isn't the ion energy at which sputtering begins, since an ion passes on only part of its energy, and that has to be turned outwards.", "check_against_measurements": "Three thresholds in r²SCAN were checked against electron-beam damage. A threshold's largest part is the energy to free an atom, which was checked by 24 elements' cohesive energies, without zero-point or spin–orbit terms. In r²SCAN those are a mean of 0.36 eV (6%) off, and the differences between elements 0.51 eV (25%), of which 94% have the right sign. The three thresholds meet the marks that were set beforehand, and those differences miss theirs, of 20%. Neither check has a surface of this sort, so it's unchecked.", "slab": "Ta₃₂N₃₂, over 77 Å². The slab was cut from the bulk crystal, with 4 atomic layers. The lowest 2 are held at the bulk's places. A search found a rearranged form of the unmodified surface that r²SCAN+rVV10 puts 0.93 eV a cell lower, which wasn't used. Its lattice is r²SCAN+rVV10's, from our DFT code. Its free atoms were relaxed in r²SCAN in VASP, to a largest force of 0.03 eV/Å.", "threshold_in_r²SCAN": {"eV": 9.76, "between_eV": [9.498, 10.02], "found": "as the middle of those two kicks, to within 2.7%", "the_N_leaves_just_above_it_as": "N", "ratio_to_the_frozen_removal_energy": 1.31, "note": "After a kick of 9.498 eV, N turns back, with any bonds to the slab stretched far or broken. It then still has 1.5 eV of sideways motion, and wasn't followed further, so it might bounce off, and a kick under this threshold remove it in the end."}, "doubts": ["Some of these results are doubtful; see the notes after them."], "the_kicked_atoms": {"about": "In r²SCAN, before the kick. Bonds are judged by distance, up to 1.25 times the covalent radii's sum, but none is counted between a compound's cations, and only one for an H on a non-metal. Bader's charges scatter by about 0.1 e between like atoms.", "kicked_mass_Da": 14.0, "depth_of_the_N_under_the_highest_atom_Å": 0.0, "bonds_to_the_rest_Å": {"N–Ta": [2.21, 2.21, 2.23, 2.24, 2.34]}, "Bader_charges_e": {"the_kicked_N": -1.73, "mean_of_the_atoms_that_hold_it": {"Ta": 1.79}}, "the_slab's_moment_μB": 3.12}, "frozen_removal_energy": {"about": "The energy to take the kicked atoms far away with every atom frozen, theirs and the slab's, as single points on the r²SCAN structure. The slab and the free atoms are each neutral, and each the lowest that a few starting spins led to. The other methods start from r²SCAN's electronic states, and only rVV10 has long-range dispersion. Nothing relaxes, so it's more than a desorption energy.", "eV": {"r²SCAN": 7.42, "r²SCAN+rVV10": 7.56, "PBEsol": 8.16, "RPBE": 7.07}, "the_methods": "agree that it costs energy", "spread_eV": 1.09, "spread_%_of_r²SCAN's": 14.6, "moments_in_r²SCAN_μB": {"free N": 3, "the slab that is left": 0.74}, "note": "The slab that is left has 0.1 μB in PBEsol and 0.2 μB in RPBE."}, "trials_in_r²SCAN": [{"kick_eV": 9.498, "outcome": "the N turned back, while still moving fast sideways", "after_fs": 117, "steps_calculated": 77, "highest_rise_Å": 3.09, "gained_by_changes_of_spin_state_eV": 0.54, "drift_of_the_total_energy_%_of_the_kick": 0.6}, {"kick_eV": 10.02, "outcome": "N leaves", "after_fs": 84, "steps_calculated": 65, "highest_rise_Å": 3.69, "kinetic_energy_along_the_normal_eV": 0.23, "binding_that_remains_eV": 0.11, "spare_eV": 0.16, "drift_of_the_total_energy_%_of_the_kick": -0.4}, {"kick_eV": 10.57, "outcome": "N leaves", "after_fs": 63, "steps_calculated": 56, "highest_rise_Å": 3.68, "kinetic_energy_along_the_normal_eV": 0.78, "binding_that_remains_eV": 0.14, "spare_eV": 0.61, "drift_of_the_total_energy_%_of_the_kick": 0.2}, {"kick_eV": 11.8, "outcome": "N leaves", "after_fs": 52, "steps_calculated": 53, "highest_rise_Å": 3.76, "drift_of_the_total_energy_%_of_the_kick": -1.8}], "the_slowest_flight_that_left": {"about": "In r²SCAN, after the kick of 10.02 eV. The rise, the kinetic energy and the pull are along the normal, for the centre of mass of the kicked atoms with any ligands that hung on them, less any that have broken away. Their moment is that within the PAW spheres, which hold only part of it.", "columns": ["fs", "rise_Å", "kinetic_energy_eV", "the_cell's_potential_energy_eV", "pull_back_eV_per_Å", "moment_μB"], "rows": [[5.43, 0.57, 7.58, 0.81, 2.04, 0.01], [10.38, 1.05, 6.18, 2.24, 3.84, 0.01], [15.91, 1.52, 4.11, 4.08, 4.51, 0.52], [23.6, 2.01, 2.17, 5.65, 3.17, 1.09], [35.5, 2.54, 0.97, 6.7, 1.47, 1.48], [50.67, 3.0, 0.47, 7.16, 0.71, 1.68], [73.92, 3.5, 0.27, 7.54, 0.2, 1.82]], "hardest_pull_eV_per_Å": 4.85, "at_a_rise_of_Å": 1.44, "as_N_comes_clear": {"angle_from_the_normal_deg": 70, "kinetic_energy_of_its_sideways_motion_eV": 1.76, "kinetic_energy_of_the_slab_eV": 0.31, "largest_move_of_an_atom_of_the_slab_Å": 0.3}}, "least_energy_of_a_particle_that_could_give_the_kick": {"about": "By the kinematics of one elastic head-on collision, from the r²SCAN threshold. They hold only for one direct hit from behind the atom, as by an electron that has crossed a thin foil, and aren't thresholds for a plasma's ions.", "an_ion_eV": {"He": 14.1, "Ne": 10.1, "Ar": 12.7, "Kr": 19.9, "Xe": 28.0}, "an_electron_keV": 58.9}, "tests_of_the_method": {"The frozen removal energy in r²SCAN on a shifted 4×4 mesh": {"eV": 7.62, "difference_eV": 0.2, "difference_%": 2.6}}, "structure": {"about": "In Å, with atoms counted from 0.", "cell": [[8.774, 0.0, 0.0], [0.0, 8.774, 0.0], [0.0, 0.0, 20.8]], "symbols": ["Ta", "Ta", "Ta", "Ta", "Ta", "Ta", "Ta", "Ta", "N", "N", "N", "N", "N", "N", "N", "N", "Ta", "Ta", "Ta", "Ta", "Ta", "Ta", "Ta", "Ta", "N", "N", "N", "N", "N", "N", "N", "N", "Ta", "Ta", "Ta", "Ta", "Ta", "Ta", "Ta", "Ta", "N", "N", "N", "N", "N", "N", "N", "N", "Ta", "Ta", "Ta", "Ta", "Ta", "Ta", "Ta", "Ta", "N", "N", "N", "N", "N", "N", "N", "N"], "positions": [[2.194, 4.387, 2.0], [4.387, 6.581, 2.0], [2.194, 0.0, 2.0], [4.387, 2.194, 2.0], [6.581, 4.387, 2.0], [0.0, 6.581, 2.0], [6.581, 0.0, 2.0], [0.0, 2.194, 2.0], [4.387, 4.387, 2.0], [6.581, 6.581, 2.0], [4.387, 0.0, 2.0], [6.581, 2.194, 2.0], [0.0, 4.387, 2.0], [2.194, 6.581, 2.0], [0.0, 0.0, 2.0], [2.194, 2.194, 2.0], [4.387, 4.387, 4.194], [6.581, 6.581, 4.194], [4.387, 0.0, 4.194], [6.581, 2.194, 4.194], [0.0, 4.387, 4.194], [2.194, 6.581, 4.194], [0.0, 0.0, 4.194], [2.194, 2.194, 4.194], [6.581, 4.387, 4.194], [0.0, 6.581, 4.194], [6.581, 0.0, 4.194], [0.0, 2.194, 4.194], [2.194, 4.387, 4.194], [4.387, 6.581, 4.194], [2.194, 0.0, 4.194], [4.387, 2.194, 4.194], [6.462, 4.268, 6.485], [0.119, 6.699, 6.483], [6.462, -0.119, 6.483], [0.119, 2.312, 6.485], [2.075, 4.268, 6.483], [4.506, 6.699, 6.485], [2.075, -0.119, 6.486], [4.506, 2.312, 6.483], [-0.131, 4.519, 6.402], [2.325, 6.449, 6.402], [-0.131, 0.131, 6.402], [2.325, 2.062, 6.402], [4.256, 4.519, 6.402], [6.712, 6.449, 6.402], [4.256, 0.132, 6.402], [6.712, 2.062, 6.402], [0.024, 4.362, 8.467], [2.171, 6.607, 8.467], [0.026, -0.022, 8.468], [2.168, 2.216, 8.467], [4.413, 4.364, 8.468], [6.555, 6.604, 8.467], [4.411, -0.025, 8.467], [6.558, 2.219, 8.467], [2.202, 4.395, 8.813], [4.378, 6.572, 8.819], [2.203, 0.009, 8.82], [4.379, 2.186, 8.814], [6.591, 4.397, 8.82], [-0.008, 6.573, 8.814], [6.589, 0.008, 8.814], [-0.009, 2.185, 8.82]], "held_atoms": [0, 1, 2, 3, 4, 5, 6, 7, 8, 9, 10, 11, 12, 13, 14, 15, 16, 17, 18, 19, 20, 21, 22, 23, 24, 25, 26, 27, 28, 29, 30, 31], "kicked_atoms": [57], "direction_of_the_kick": [0.381, 0.182, 0.906], "moves_of_over_0.2_Å_by_the_end_of_the_trial_at_10.02_eV": {"N 45": [-0.03, 0.05, 0.29], "Ta 53": [-0.11, 0.01, 0.28], "N 57": [3.85, 1.54, 3.69]}}, "notes_on_the_results": {"doubts": ["r²SCAN gives this metal's slab magnetic moments, which the real one probably lacks."]}, "run_times": ["r²SCAN relaxation in VASP (64 atoms): 1,097 s on 32 vCPUs (Intel Xeon).", "single point in VASP (r²SCAN), 7 runs (63 to 64 atoms): 313 to 1,615 s each on 32 vCPUs (AMD EPYC).", "single points of a free atom or molecule in VASP, in several spin states (r²SCAN) (1 atoms): 18 s on 16 vCPUs (AMD EPYC).", "a leg of a r²SCAN trajectory in VASP, 19 runs (64 atoms): 1,883 to 6,939 s each on 32 vCPUs (AMD EPYC, Intel Xeon).", "single points in VASP (r²SCAN, r²SCAN+rVV10, PBEsol, RPBE), 2 runs (63 to 64 atoms): 772 to 1,581 s each on 32 vCPUs (AMD EPYC, Intel Xeon).", "single points of a free atom or molecule in VASP, in several spin states (r²SCAN, r²SCAN+rVV10, PBEsol, RPBE) (1 atoms): 28 s on 16 vCPUs (AMD EPYC).", "r²SCAN single point in VASP, with Bader's charges by critic2 (64 atoms): 1,094 s on 32 vCPUs (AMD EPYC)."]}